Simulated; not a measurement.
{"formula": "AuTeI", "space_group": "P2_1/c", "property": "relaxed structure and ground state", "method": {"name": "r²SCAN+D4", "program": "dft", "in_general": "The crystal is relaxed with density functional theory in a plane-wave PAW code, using r²SCAN+D4, with spin. That is r²SCAN, a meta-GGA functional, with the D4 correction for dispersion forces. DFT starts from a learned potential's guess (PET-MAD or PET-OMat) where that lies near the starting structure, and from the starting structure too where the guess goes far. A few collinear magnetic orders are tried wherever a moment survives, and the relaxation keeps the starting symmetry unless such an order lowers it. All this is at 0 K, for perfectly ordered crystals, without zero-point energy, spin–orbit coupling or a Hubbard U. D4 adds an attraction between pairs of atoms, whose strength goes by their elements, their numbers of neighbours and their estimated charges, and a term for triples. For many elements the pairs' strength can change abruptly with the number of neighbours, which put steps of up to 40 meV per atom in the energies of their measured crystals as we scaled the cells. Such steps turned up with Be, Na, Mg, K, Ca, Cr, Mn, Fe, Co, Ni, Rb, Sr, Tc, Ru, Pd, In, Sn, Cs, Ba, Eu, Re, Os, Tl and Pb, though seldom with some of them. Smaller ones, of up to about 7 meV per atom, also turned up with some of the other elements, most often Mo and W.", "caveats": ["Spin–orbit coupling, which is left out, may narrow this gap. In our tests on 207 iodides, pooled over methods from PBE and r²SCAN to hybrids and G₀W₀, it took 0.2 eV off the gap in the median, and up to 0.5."]}, "structure": {"cell": {"a": 7.402, "b": 7.729, "c": 7.308, "beta": 105.78}, "sites": [["Au", "4e", 0.0347, 0.1365, 0.2672], ["Te", "4e", 0.1702, 0.6358, 0.9866], ["I", "4e", 0.3206, 0.0857, 0.1092]], "relaxed_in": "r²SCAN+D4", "starting_structure": "a measured one from the Crystallography Open Database", "before_relaxation": {"space_group": "P2_1/c", "cell": {"a": 7.313, "b": 7.624, "c": 7.255, "beta": 106.26}, "sites": [["Au", "4e", 0.0346, 0.1395, 0.263], ["Te", "4e", 0.172, 0.6301, 0.991], ["I", "4e", 0.3242, 0.0857, 0.1108]]}}, "values": {"volume_Å3_per_atom": 33.53, "density_g_per_cm3": 7.45, "formation_energy_eV_per_atom": -0.138, "band_gap_eV": 1.11, "least_direct_gap_eV": 1.15, "magnetic_order": "none"}, "measured": ["Measured at an unlisted temperature: a = 7.313 Å, b = 7.624 Å, c = 7.255 Å and β = 106.26° (Fenner and Mootz, Journal of Solid State Chemistry, 1978; COD 1510182). The relaxed volume is 3.6% larger. In the measured cell, the relaxed fractional coordinates put every atom within 0.06 Å of its measured place."], "notes_on_the_results": {"notes": ["Relaxed AuTeI: space group P2_1/c, 12 atoms in the primitive cell, 33.53 Å³ per atom, 7.45 g/cm³", "Neighbours: Au has 3 Te (1 at 2.65, 1 at 2.67 and 1 at 2.70 Å) and 2 I at 2.70 and 3.53 Å [AuTe₃I square, angles 77 to 99°; 1 more I at 3.67 Å]. Te has 3 Au (1 at 2.65, 1 at 2.67 and 1 at 2.70 Å). I has 2 Au at 2.70 and 3.53 Å (80° apart). The shortest Au–Au distance is 3.90 Å.", "The strongest bonds, judged by their lengths, form layers, and the shortest contact between those is I–I at 3.70 Å.", "DFT ends in this structure both from the starting structure and from a learned potential's guess.", "Formation energy: −0.138 eV per atom, from fcc Au (space group Fm-3m), trigonal Te (space group P3_121) and solid I₂ (space group Cmce).", "Magnetism: no moments survive from a start with parallel spins.", "Band gap (r²SCAN+D4): 1.11 eV, indirect, from a point near k = (0.4, 0, 0) to a point near k = (0, 0.4, 0). The least direct gap is 1.15 eV, at a point near k = (0.02, 0.39, 0.08). Spin–orbit coupling, which is left out, may narrow this gap. In our tests on 207 iodides, pooled over methods from PBE and r²SCAN to hybrids and G₀W₀, it took 0.2 eV off the gap in the median, and up to 0.5. Here k is in the reciprocal axes of the conventional cell."]}, "run_times": {"this_calculation": ["r²SCAN+D4 single point, 2 runs (12 atoms, spin-polarised): 23 s (3×3×3 k-mesh) and 85 s (30 k-points) on 4 vCPUs.", "r²SCAN+D4 relaxation, 2 runs (12 atoms): 16 s (3×3×3 k-mesh, 10 steps) and 19 s (5×5×5 k-mesh, 4 steps) on 16 vCPUs.", "r²SCAN+D4 relaxation (12 atoms, 16 k-points, 6 steps): 20 s on 4 vCPUs (AMD EPYC).", "r²SCAN+D4 single point with band energies, 3 runs (12 atoms, 24 k-points): from 8 s (bands at 45 k-points) to 12 s (bands at 83 k-points) on 16 vCPUs (Intel Xeon), summing to 31 s.", "r²SCAN+D4 single point with band energies (12 atoms, 24 k-points, bands at 15 k-points): 45 s on 4 vCPUs (Intel Xeon).", "Together these used 29 vCPU-minutes."]}}